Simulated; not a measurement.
{"formula": "Ta8Rh", "space_group": "I4/mmm", "property": "electron–phonon coupling and superconductivity", "method": {"name": "Harmonic phonons and their coupling to the electrons by linear response in PBEsol, with spin–orbit coupling, and then the isotropic Eliashberg equations, with an assumed μ* of 0.13, the conventional value (arXiv:cond-mat/9604124), which we take at the phonons' root mean square energy", "program": "dft", "known_error": "In our tests on 11 heavy superconductors it gave 0.4 to 3.4 times the measured transition temperatures, and typically 0.8 times."}, "notes": ["The mesh of phonons stands for a supercell 17 Å wide. The electrons' smearing of 0.4 eV, with which the phonons were calculated, can hide a weak charge-density wave. For the sums over the Fermi surface, the phonons and their coupling were interpolated onto a much denser mesh.", "Our own script gets the gap at 0 K, which is Δ and not 2Δ, from the isotropic transition by Mitrović's fit, the coherence length from that gap, and the penetration depth from λ and the plasma energy, as means over directions for a crystal without defects.", "It's in PBEsol since we don't run r²SCAN's linear response with spin–orbit coupling."], "caution": "Some of these results are doubtful; see the notes after them.", "structure": {"cell": {"a": 9.713, "c": 3.33}, "sites": [["Ta", "8h", 0.335, 0.335, 0], ["Ta", "8i", 0.3322, 0, 0], ["Rh", "2a", 0, 0, 0]], "relaxed_in": "r²SCAN", "starting_structure": "a calculated one from the Alexandria database"}, "values": {"electron_phonon_coupling_lambda": 0.46, "lambda_by_the_element_that_moves": {"Ta": 0.41, "Rh": 0.05}, "three_lowest_branches_share_of_lambda_percent": 20, "most_strongly_coupled_share_of_the_zone_that_gives_half_of_lambda_percent": 47, "superconducting_temperature_K": 0.71, "superconducting_temperature_at_other_mu_star_K": {"0.10": 1.3, "0.16": 0.32}, "superconducting_temperature_anisotropic_K": 0.75, "superconducting_temperature_by_mcmillans_formula_K": 0.81, "superconducting_temperature_by_allen_and_dynes_formula_K": 0.83, "superconducting_gap_meV": 0.11, "london_penetration_depth_nm": 47, "coherence_length_nm": 620, "sommerfeld_coefficient_with_phonon_enhancement_mJ_per_K2_per_mol_of_formula_units": 24, "states_of_both_spins_at_fermi_level_per_eV_per_atom": 0.78, "plasma_energy_eV": 5.1, "root_mean_square_fermi_speed_1e6_m_per_s": 0.47, "coupling_weighted_logarithmic_mean_phonon_energy_meV": 14, "coupling_weighted_root_mean_square_phonon_energy_meV": 16, "lambda_times_mean_square_phonon_energy_meV2": 120, "phonon_energy_below_which_half_of_lambda_lies_meV": 15, "highest_phonon_energy_meV": 24}, "ground_state": {"method": "r²SCAN", "program": "dft", "energy_above_hull_meV_per_atom": 2, "magnetic_order": "none"}, "notes_on_the_results": {"notes": ["The values aren't for the structure given, but for the one to which it relaxes again in PBEsol without spin–orbit coupling, where its volume is 2.0% smaller.", "The anisotropic transition temperature is from equations that let the gap vary over the Fermi surface, and follow the density of states away from the Fermi level. At a quarter of that temperature, the middle 90% of the states at the Fermi level have gaps of 0.087 to 0.131 meV, a spread of 40% of their mean. With a transition under 1 K, that spread is unsure, and isn't among the values.", "With an eighth of the points on the mesh for the Fermi surface, λ comes out within 1%, and the transition within 0.1 K. The full mesh's density of states is within 3% of the converged one. The phonons' own mesh wasn't refined."]}, "run_times": {"this_property": ["PBEsol single point, 2 runs (9 atoms): 6 s (81 k-points) and 16 s (648 k-points) on 4 vCPUs (Intel Xeon).", "PBEsol relaxation (9 atoms, 375 k-points, 6 steps): 16 s on 4 vCPUs (Intel Xeon).", "PBEsol+SOC DFPT electron–phonon coupling with its ground state, Boltzmann resistivity and Eliashberg equations (9 atoms, 192 k-points, 24-point q-mesh, 3,000-point fine k- and q-mesh): 39 min on 60 vCPUs (Intel Xeon).", "Together these used 39 vCPU-hours."]}}